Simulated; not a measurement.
{"formula": "Na4NdSm3Se8", "space_group": "R-3m", "property": "effective masses", "method": {"name": "r²SCAN+rVV10 without spin–orbit coupling or phonons, as the bare bands' conductivity masses, averaged over each edge's carriers at 300 K", "program": "Our DFT code and BoltzTraP2 26.3.1", "known_error": "We have no test with 4f electrons in the core, and in our tests against HSE06 with spin–orbit coupling, r²SCAN's mean masses were 8% off for the electrons of 12 semiconductors and 13% off for the holes of nine, which were mostly too light."}, "notes": ["A carrier's mass is the harmonic mean over directions.", "The distance to the next band is the least at one k-point, among the states within 0.1 eV of the edge.", "Real 4f levels, which are left out, can lie within the gap, and then take the place of a band edge.", "Spin–orbit coupling splits a degenerate valence top, and can make the holes' density-of-states mass lighter.", "The calculated cell is nearly 4 copies of a smaller one. That folds the bands, so the next band can be the same one, brought from another wavevector.", "The remaining notes are on the crystal's structure and ground state.", "Nd and Sm are calculated as trivalent, with their 4f electrons held in the core, so those moments and levels are left out. Their PAW files are pslibrary's, regenerated with an added f projector that was set by agreement with VASP.", "Sm's empty 4f level may really lie below the conduction band, and narrow the gap.", "The gap in r²SCAN+rVV10 is usually too narrow, unless a real 4f level lies inside it."], "values": {"electron_mass_mₑ": 0.52, "electron_masses_by_direction_mₑ": {"in the ab plane": 0.47, "along c": 0.66}, "electron_density_of_states_mass_mₑ": 1.1, "effective_density_of_conduction_states_at_300_K_per_cm3": 2.9e+19, "distance_to_the_next_conduction_band_eV": 0.0, "hole_mass_mₑ": 1.0, "hole_masses_by_direction_mₑ": {"in the ab plane": 1.1, "along c": 0.97}, "hole_density_of_states_mass_mₑ": 2.3, "effective_density_of_valence_states_at_300_K_per_cm3": 9e+19, "distance_to_the_next_valence_band_eV": 0.0}, "structure": {"cell": {"a": 8.408, "c": 20.63}, "sites": [["Na", "3a", 0, 0, 0], ["Na", "9e", 0.5, 0, 0], ["Nd", "3b", 0, 0, 0.5], ["Sm", "9d", 0.5, 0, 0.5], ["Se", "6c", 0, 0, 0.2457], ["Se", "18h", 0.1652, 0.8348, 0.0871]], "relaxed_in": "r²SCAN+rVV10", "starting_structure": "a calculated one from the Alexandria database"}, "ground_state": {"method": "r²SCAN+rVV10", "program": "our DFT code", "energy_above_hull_meV_per_atom": 1, "magnetic_order_without_4f_moments": "none"}, "notes_on_the_results": {"notes": ["Two bands meet at the conduction bottom, to within 5 meV.", "Two bands meet at the valence top, to within 5 meV."]}, "run_times": {"this_property": ["Our DFT code, r²SCAN+rVV10 single point with band energies, 6 runs (16 atoms, 3×3×3 k-mesh): from 8 s (bands at 19 k-points) to 38 s (bands at 320 k-points) on 16 vCPUs (Intel Xeon), summing to 3.0 min.", "BoltzTraP2, band interpolation and Boltzmann transport (16 atoms, 6 bands, 619 irreducible k-points): 11 s on 4 vCPUs (AMD EPYC).", "Together these used 49 vCPU-minutes."]}}